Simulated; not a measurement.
{"formula": "CrTi2S6", "space_group": "C2/m", "property": "lattice thermal conductivity", "of": {"temperature_K": 300}, "method": {"name": "the phonons' Boltzmann equation with three-phonon, four-phonon and isotope scattering but none by electrons or spins, and wave-like tunnelling between branches, on forces from r²SCAN+rVV10", "program": "The DFT code, phono3py 4.13 and FourPhonon 1.3, with our own scripts for the force constants", "known_error": "In our test on six metals, against the lattice's part in published calculations that have the electrons' scattering, three came within 15% and three were about 2 to 4 times too high, and four carbides and nitrides that we checked for their high values were 4 to 9 times too high."}, "notes": ["The conductivity is a mean over directions, for the perfect lattice as it is at 0 K, whether or not that survives to this temperature.", "The force constants were fitted to the forces in 158 randomly displaced supercells, without the long-range forces of Born charges, which need a gap.", "Across weak bonds the value is the least sure: in three layered crystals, other random supercells moved it by 11 to 24%, and the ratio of the best direction to the worst by up to 37%.", "The forces are those of the ferromagnetic state that was calculated, at 0 K. Heat that the spins carry is left out, and so is their scattering of phonons. That scattering would lower the lattice's part, above all where the spins are disordered.", "The strongest bonds set the cubic forces' share, which says little of a loosely held atom.", "The carriers' medians are weighted by the heat that each mode carries, and that of the free path needn't be the product of the other two. These medians follow whichever modes still carry the heat, so more scattering can raise them.", "The carriers' speed along a direction is only its part that way, and the figures that name no direction are of the mean.", "Branches are counted from the lowest at each wavevector.", "The phonons' mesh has 1,026 wavevectors, and a listed mode's share of the heat is that of all its equivalent wavevectors together. The modes nearest Γ also stand for the longer waves that the mesh misses, so their shares, and those of the lowest frequencies, depend on the mesh.", "Tunnelling between branches is in the conductivity, and is left out of the shares of the heat and of the medians.", "The crystal is taken as perfectly ordered, and any mixing of its elements on one kind of site, as in a solid solution, would usually lower the conductivity, and greatly if their masses differ widely.", "An element's sites are numbered in the order in which the structure lists them.", "The heat capacity and the diffusivity too are the vibrations' alone.", "The supercells' electrons are smeared by 0.2 eV, which weakens any anomaly that comes from the Fermi surface.", "Wavevectors q are in the reciprocal axes of the conventional cell.", "The remaining notes are on the crystal's structure and ground state.", "Without a U, r²SCAN+rVV10 can turn an insulating sulfide or selenide with moments into a metal, as r²SCAN did GaV₄S₈ in our tests, though most such metals had no gap in HSE06 either.", "r²SCAN+rVV10 can give a metal moments that are too large, or that the real one lacks, and can choose the wrong order."], "caution": "The crystal's structure or ground state is in some doubt; see the notes after the results.", "structure": {"cell": {"a": 15.277, "b": 3.379, "c": 7.028, "beta": 108}, "sites": [["Cr", "2a", 0, 0, 0], ["Ti", "4i", 0.338, 0, 0.6728], ["S", "4i", 0.1628, 0, 0.0844], ["S", "4i", 0.169, 0, 0.5775], ["S", "4i", 0.5, 0, 0.7615]], "relaxed_in": "r²SCAN+rVV10", "starting_structure": "a calculated one from the Alexandria database"}, "values": {"conductivity_W_per_m_K": 10, "conductivity_by_axis_W_per_m_K": {"a": 6.9, "b": 14, "c": 5.3}, "principal_conductivities_W_per_m_K": [2.0, 14, 14], "isotopically_pure_conductivity_W_per_m_K": 10, "conductivity_in_100_nm_grains_W_per_m_K": 6.1, "conductivity_by_axis_within_one_100_nm_grain_W_per_m_K": {"a": 3.8, "b": 9.5, "c": 3.1}, "frequency_below_which_heat_is_carried_in_100_nm_grains_cm-1": {"50%": 74, "90%": 166}, "percent_of_heat_by_the_lowest_three_branches_in_100_nm_grains": 63, "lattice_thermal_diffusivity_mm2_per_s": 5.2, "isochoric_heat_capacity_MJ_per_m3_K": 1.92, "heat_carriers": {"median_free_path_nm": 52, "median_speed_km_per_s": 3.5, "median_lifetime_ps": 13, "percent_of_heat_capacity_that_carries_half_the_heat": 1.5}, "heat_carriers_along_the_best_direction": {"median_speed_km_per_s": 2.7, "median_lifetime_ps": 9.8, "percent_of_heat_capacity_that_carries_half_the_heat": 1.3}, "heat_carriers_along_the_worst_direction": {"median_speed_km_per_s": 1.9, "median_lifetime_ps": 21, "percent_of_heat_capacity_that_carries_half_the_heat": 0.28}, "frequency_below_which_heat_is_carried_cm-1": {"50%": 58, "90%": 142}, "percent_of_heat_by_frequency_cm-1": {"0 to 20": 9, "20 to 40": 21, "40 to 60": 21, "60 to 80": 17, "80 to 100": 11, "100 to 120": 6, "120 to 140": 4, "140 to 160": 4, "160 to 180": 2, "over 180": 5}, "percent_of_heat_by_branch": {"1": 22, "2": 26, "3": 25, "4": 8, "5": 6, "6": 3, "7 to 27": 10}, "modes_that_carry_the_most_heat": [{"branch": 2, "at": "q = (1/3, 0, −1/9)", "equivalent_wavevectors": 2, "frequency_cm-1": 15, "speed_km_per_s": 4.6, "lifetime_ps": 140, "percent_of_heat": 3.4}, {"branch": 3, "at": "q = (1/3, 1/19, −1/9)", "equivalent_wavevectors": 4, "frequency_cm-1": 38, "speed_km_per_s": 5.5, "lifetime_ps": 40, "percent_of_heat": 2.1}, {"branch": 3, "at": "q = (0, 0, 1/9)", "equivalent_wavevectors": 2, "frequency_cm-1": 28, "speed_km_per_s": 6.1, "lifetime_ps": 61, "percent_of_heat": 1.9}, {"branch": 3, "at": "q = (0, 1/19, 1/9)", "equivalent_wavevectors": 4, "frequency_cm-1": 41, "speed_km_per_s": 6.0, "lifetime_ps": 31, "percent_of_heat": 1.7}, {"branch": 3, "at": "q = (1/3, 0, 0)", "equivalent_wavevectors": 2, "frequency_cm-1": 41, "speed_km_per_s": 6.0, "lifetime_ps": 37, "percent_of_heat": 1.6}, {"branch": 3, "at": "q = (1/3, 1/19, 0)", "equivalent_wavevectors": 4, "frequency_cm-1": 50, "speed_km_per_s": 5.8, "lifetime_ps": 25, "percent_of_heat": 1.5}, {"branch": 3, "at": "q = (0, 1/19, 0)", "equivalent_wavevectors": 2, "frequency_cm-1": 33, "speed_km_per_s": 6.3, "lifetime_ps": 47, "percent_of_heat": 1.5}, {"branch": 2, "at": "q = (0, 0, 1/9)", "equivalent_wavevectors": 2, "frequency_cm-1": 17, "speed_km_per_s": 3.6, "lifetime_ps": 120, "percent_of_heat": 1.4}], "heat_capacity_weighted_anharmonic_linewidth_percent_of_frequency": 1.7, "cubic_forces_at_classical_thermal_displacements_percent_of_harmonic": 18, "four_phonon_percent_of_heat_carrying_phonons_scattering": 5, "tunnelling_percent_of_conductivity": 2}, "ground_state": {"method": "r²SCAN+rVV10", "program": "dft", "energy_above_hull_meV_per_atom": 63, "magnetic_order": "ferromagnetic", "kind_of_order_is_decided_in_this_method": false}, "notes_on_the_results": {"notes": ["The direction of the lowest principal value lies 32° from c.", "In r²SCAN+rVV10 the crystal has no gap, or one of under 0.1 eV. Heat that electrons carry, which is most of a good metal's, is left out, and so is their scattering of phonons. In our test, InAs, InSb and black phosphorus, whose calculated gaps are under 0.1 eV, came within 13% of their measured conductivities. Cu, TiC and θ-TaN came within 15% of the lattice's part in published calculations that have that scattering, but W was 4 times as high. Al was about 2 to 3.5 times as high as published even without it. TiN, HfN, TaC and NbC, which were checked for their high values, were 4 to 9 times as high as published lattice parts.", "The conductivity would be 6% higher without four-phonon scattering, and 11% lower in the relaxation-time approximation.", "Our own correction for the longest sound waves, which phono3py's mesh samples poorly, gives 10% of the conductivity.", "The grains' walls are taken to scatter every phonon. The conductivity in grains includes 0.20 W/(m K) of tunnelling, which was calculated again with the walls' scattering added to the modes' widths. The values by axis within one grain include tunnelling.", "By the fitted force constants, the lowest optical mode at Γ is 98 cm⁻¹, with 55% of its kinetic energy on Ti and 45% on S (19% on S1 and 16% on S2); and the lowest mode of the waves that double the cell, at q = (1, 0, 1/2), is 21 cm⁻¹, moving the atoms mostly along b, with 56% of its kinetic energy on S (19% on S1 and 19% on S2), 29% on Ti and 15% on Cr. Under 40 cm⁻¹ the fit can be off by tens of cm⁻¹, and can hide a weak instability. A mode can be low because its atoms are heavy, so these shares needn't show which atom is held most loosely.", "A separate calculation of its harmonic spectrum, by frozen waves, found no imaginary mode at its own wavevectors.", "The remaining notes are on the crystal's structure and ground state.", "The magnetic order is undecided, since the lowest states are too close to rank with confidence."]}, "run_times": {"this_property": ["Drawing of randomly displaced supercells: 1 s on 4 vCPUs (AMD EPYC).", "r²SCAN+rVV10 single point, 162 runs (spin-polarised): from 19 s (27 atoms, 36 k-points) to 71 s (45 atoms, 48 k-points) on 16 vCPUs (AMD EPYC), summing to 95 min.", "phono3py and FourPhonon, phonon Boltzmann transport with three-phonon scattering and randomly sampled four-phonon processes, after a fit of force constants to given forces (9 atoms, 1,026 three-phonon q-points): 4.3 min on 16 vCPUs (Intel Xeon).", "Together these used 27 vCPU-hours."]}}